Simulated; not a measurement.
{"formula": "Ra2ZrSe4", "space_group": "I4/mmm", "property": "relaxed structure and formation energy", "method": {"name": "r²SCAN+rVV10", "program": "dft", "known_error": "On compounds with a large volume per atom in our tests, it missed measured formation enthalpies by 0.06 eV per atom and volumes by 1.7% on average."}, "notes": ["A learned potential took the relaxation's first steps, and DFT finished it. No distortion of lower symmetry was looked for, except any that an order of spins or orbitals brings, so the crystal may be unstable against one.", "The values with spin–orbit coupling rest on a further run, with no atom moved. All the others leave it out.", "The hull is built from a list of measured and predicted phases of these elements, in the same method. Most of those were relaxed by a learned potential and then loosely by DFT, which in a few left the potential's cell as it was.", "In our tests the cohesive energies of 22 transition metals missed by 0.4 eV per atom on average, and a compound carries its elements' errors in proportion.", "A label such as Se1 counts that element's sites, in the structure's order.", "The formation energy is relative to bcc Ra, ω-Zr (lower in r²SCAN+rVV10 than its usual form) and trigonal Se.", "Our list of phases has no other structure of this formula, so none was compared.", "Nearly all the compounds of Ra from which the hull is built are copies of like elements' compounds, so a missing competing phase is likelier than usual.", "Radium has no stable isotope, so this crystal is radioactive."], "caution": "Some of these results are doubtful; see the notes after them.", "values": {"formation_energy_eV_per_atom": -2.019, "energy_above_hull_meV_per_atom": 0, "cohesive_energy_eV_per_atom": 4.9, "band_gap_eV": 0.7, "gap_is_direct": false, "least_direct_gap_eV": 0.77, "density_g_per_cm3": 6.29, "volume_Å3_per_atom": 32.41, "magnetic_order": "none", "formation_energy_with_spin_orbit_eV_per_atom": -2.016, "band_gap_with_spin_orbit_eV": 0.61, "least_direct_gap_with_spin_orbit_eV": 0.61, "dimensions_of_bonding": 3, "is_polar": false, "nearest_neighbours_Å": {"Zr–Se": 2.6, "Ra–Se": 3.29}, "neighbours": {"Ra": "9 Se (1 at 3.29, 4 at 3.52 and 4 at 3.69 Å)", "Zr": "6 Se (4 at 2.60 and 2 at 2.72 Å) [ZrSe₆ octahedron]", "Se1": "2 Zr at 2.60 Å (180° apart) and 4 Ra at 3.52 Å", "Se2": "1 Zr at 2.72 Å and 5 Ra (1 at 3.29 and 4 at 3.69 Å)"}, "lowest_mixture_of_other_formulas": [{"formula": "RaZrSe3", "space_group": "Pnma", "share_of_atoms": 0.714, "formation_energy_eV_per_atom": -1.914, "structure_is_by_analogy": true}, {"formula": "RaSe", "space_group": "Fm-3m", "share_of_atoms": 0.286, "formation_energy_eV_per_atom": -2.251, "structure_is_by_analogy": true}], "energy_above_that_mixture_meV_per_atom": -9}, "structure": {"cell": {"a": 5.201, "c": 16.778}, "sites": [["Ra", "4e", 0, 0, 0.3582], ["Zr", "2a", 0, 0, 0], ["Se", "4c", 0, 0.5, 0], ["Se", "4e", 0, 0, 0.1622]], "relaxed_in": "r²SCAN+rVV10", "before_relaxation": {"source": "a guess, made by putting other elements into another crystal's structure, with its cell estimated from like compounds, by learned potentials and a fit to DFT's volumes", "space_group": "I4/mmm", "cell": {"a": 5.277, "c": 16.842}, "sites": [["Ra", "4e", 0, 0, 0.3592], ["Zr", "2a", 0, 0, 0], ["Se", "4c", 0, 0.5, 0], ["Se", "4e", 0, 0, 0.1611]]}}, "notes_on_the_results": {"notes": ["Through its 9 Se, Ra shares faces with 5 Ra and 4 Zr, edges with 4 Ra, and corners with 8 Ra and 1 Zr. Through its 6 Se, Zr shares faces with 8 Ra, and corners with 2 Ra and 4 Zr (Zr–Se–Zr 180°).", "The relaxed crystal is itself among the listed phases, one built by analogy with a form of Ba₂ZrS₄.", "No moments survive from a start with parallel spins.", "The band gap is indirect, from the zone-boundary point k = (0.5, 0.5, 0) to Γ. The least direct gap lies at Γ. Here k is in the reciprocal axes of the conventional cell.", "At its size, the gap in r²SCAN+rVV10 is typically 20 to 40% too narrow, by our tests, and can be under half the real one."]}, "run_times": {"relaxation_and_ground_state": ["The learned potential PET-MAD, first guess at the structure, which DFT may not use (7 atoms): 11 s on 4 vCPUs (Intel Xeon).", "r²SCAN+rVV10 single point, 4 runs (7 atoms): from 27 s (75 k-points) to 57 s (256 k-points) on 4 vCPUs (Intel Xeon), summing to 2.8 min.", "r²SCAN+rVV10 relaxation (7 atoms, 72 k-points, 5 steps): 2.4 min on 4 vCPUs (Intel Xeon).", "r²SCAN+rVV10 single point with band energies, 3 runs (7 atoms, 100 k-points): from 34 s (bands at 14 k-points) to 51 s (bands at 61 k-points) on 4 vCPUs (Intel Xeon), summing to 2.0 min.", "r²SCAN+rVV10+SOC single point with band energies (7 atoms, 75 k-points, bands at 8 k-points): 41 s on 16 vCPUs (Intel Xeon).", "Together these used 40 vCPU-minutes."]}}